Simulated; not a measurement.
{"pair": "Br–Pt", "atomic_numbers": [35, 78], "series": ["Short-range repulsion between Br and another atom", "Short-range repulsion between Pt and another atom"], "about": "The energy of two neutral atoms as they're pushed together, over that of the separate atoms in the same method. It sets how an ion scatters and slows in plasma etching, sputtering and implantation. Each value is that of the lowest electronic state found with the nuclei at rest. A real collision can be too fast to stay in that state, and can eject electrons, and in a solid the neighbours change the last few eV.", "method": "All-electron calculations in PySCF, spin-unrestricted, with scalar relativity (spin-free X2C), Gaussian nuclei, density fitting and no spin–orbit coupling. The basis is Dyall's uncontracted all-electron triple-zeta one, to which we added even-tempered diffuse functions, and d and f functions in its gaps. It has no counterpoise correction. Of the functionals, r²SCAN is the main one, and only ωB97M-V has a term for dispersion.", "search": "At each distance r²SCAN searched the spins and the numbers of filled σ, π, δ and φ orbitals, in the like double-zeta basis, with real orbitals and the symmetry C2v. It moved one electron at a time, tried the neighbouring distances' configurations and orbitals, and tried opposite spins on the two atoms. The other methods ranked up to twelve of its configurations within 2 eV of its lowest, in that basis. Its own lowest few and each of theirs were then run in the triple-zeta basis, where each method gives its lowest. They all start from r²SCAN's orbitals, so they can miss a state that it puts higher or lacks, as where Hartree–Fock would part the two spins further, or slide into another of the same symmetry. No solution's stability was tested, so one may be a saddle point, and too high. For each free atom, up to eight within 2 eV were run in every method. A d-block atom was also run from every high-spin filling of its s and d orbitals, and of their hybrids. Under about 100 eV, Hartree–Fock then made a like search of its own for the pair, and gives the lower of its two results. MP2 and CCSD(T) weren't run on that search's states.", "correlated_methods": "CCSD(T) is unrestricted MP2 in the triple-zeta basis, plus the difference between CCSD(T) and MP2 in the double-zeta one, without its highest empty orbitals. For the pair it's the lowest over the configurations that are lowest in r²SCAN, ωB97M-V or MP2. A run with an amplitude over 0.6 has broken down, and isn't counted, for the pair or for an atom. CCSD(T) also needs the same Hartree–Fock determinant in both bases. So under 100 eV it isn't given where a jump in the difference between their MP2 correlation energies suggests otherwise, as at about 0.2% of points. MP2 and CCSD(T) correlate the outer 17 of the 113 electrons, and are given only at distances where a gap still lies between those and the rest. In MP2 tests of four heavy pairs that freeze shallow shells, that raised the repulsion by up to 4% at 20 to 110 eV, and by up to 16% at a few eV.", "formulas": "ZBL, Kr–C and Molière aren't calculations of this pair. They're the general screened Coulomb formulas that simulators of sputtering and implantation use, with the last two on Firsov's screening length, as in SDTrimSP's manual (Mutzke et al., report IPP 2019-02).", "numerical_checks": "A sample of 89 pairs was searched again, about twice as widely. Atoms with open d shells are the hardest to search, and there is one such atom in 39 of those pairs, and two in 14. Of the sample's 1845 distances, the second search was over 0.05 eV lower at 5 (at worst by 0.08 eV, for Mg–La at 2.2 Å, or 4% of its energy of 2.11 eV), and the first at 4 (at worst by 0.12 eV, for Br–Zr at 2 Å, or 7.1% of its energy of -1.67 eV). At 24 test geometries of 12 pairs, a much finer grid, exact integrals on the same density, and dropping fewer nearly dependent functions each moved r²SCAN's repulsion by at most 0.004 eV, and at most 0.7%.", "lab_check": "This sort of pair hasn't been checked against measurements, which we have only for pairs of noble gases. Pairs of noble gases missed our check against 26 curves of 14 pairs, which were fitted to the scattering of fast beams between 1954 and 1974, and mostly come from one review (Leonas, Sov. Phys. Usp. 15, 266 (1973)). At the middles of those curves, from 0.4 to 78 eV, r²SCAN's closest approach is off by a mean 5.4% (the mark was 5%, the signed mean is +3.7% and the worst 13%), CCSD(T)'s by 5.4% and the ZBL formula's by 9.7%. In its changes between pairs, of a mean 0.61 Å, r²SCAN is off by 21% (the mark was a third), with the right sign in 219 of the 222 over 0.1 Å.", "doubts": ["All the methods lack spin–orbit coupling, which is strong in Pt. In rough tests of six pairs with W, Pt, Pb or Bi (smeared r²SCAN without spin, in the double-zeta basis), it raised the repulsion by 8 to 48% at 2 to 5 eV, and moved it by up to 5% near 35 eV, and by at most 0.6% over 200 eV. So the last few eV are probably too low, and the free atom's spin needn't be the real one's."], "free_atoms_in_r²SCAN": {"Br": {"spin": 1, "highest_filled_level_eV": -7.75}, "Pt": {"spin": 2, "highest_filled_level_eV": -5.54}}, "energies_eV": [{"distance_Å": 0.35, "r²SCAN": 9320.0, "LDA": 9298.8, "PBE0": 9314.4, "ωB97M-V": 9319.3, "Hartree–Fock": 9326.4, "ZBL": 10211.7, "Kr–C": 9202.6, "Molière": 10494.8}, {"distance_Å": 0.4, "r²SCAN": 6412.2, "LDA": 6394.4, "PBE0": 6408.0, "ωB97M-V": 6411.9, "Hartree–Fock": 6418.7, "ZBL": 7028.0, "Kr–C": 6274.8, "Molière": 7485.5}, {"distance_Å": 0.45, "r²SCAN": 4522.9, "LDA": 4507.8, "PBE0": 4519.8, "ωB97M-V": 4523.0, "Hartree–Fock": 4530.1, "ZBL": 4974.0, "Kr–C": 4394.5, "Molière": 5451.7}, {"distance_Å": 0.5, "r²SCAN": 3219.4, "LDA": 3206.9, "PBE0": 3217.0, "ωB97M-V": 3219.7, "Hartree–Fock": 3225.0, "MP2": 3221.2, "CCSD(T)": 3222.2, "ZBL": 3600.9, "Kr–C": 3146.6, "Molière": 4031.9}, {"distance_Å": 0.6, "r²SCAN": 1694.4, "LDA": 1686.0, "PBE0": 1693.2, "ωB97M-V": 1694.8, "Hartree–Fock": 1697.0, "MP2": 1693.7, "CCSD(T)": 1694.5, "ZBL": 1989.1, "Kr–C": 1700.6, "Molière": 2278.5}, {"distance_Å": 0.7, "r²SCAN": 964.5, "LDA": 958.0, "PBE0": 963.9, "ωB97M-V": 965.1, "Hartree–Fock": 967.5, "MP2": 964.5, "CCSD(T)": 965.2, "ZBL": 1158.3, "Kr–C": 969.3, "Molière": 1327.4}, {"distance_Å": 0.8, "r²SCAN": 579.5, "LDA": 574.2, "PBE0": 579.4, "ωB97M-V": 580.4, "Hartree–Fock": 583.9, "MP2": 580.4, "CCSD(T)": 581.2, "ZBL": 701.5, "Kr–C": 573.9, "Molière": 790.0}, {"distance_Å": 0.9, "r²SCAN": 355.6, "LDA": 351.3, "PBE0": 355.7, "ωB97M-V": 356.5, "Hartree–Fock": 360.1, "MP2": 356.5, "CCSD(T)": 357.5, "ZBL": 438.3, "Kr–C": 349.3, "Molière": 477.7}, {"distance_Å": 1.0, "r²SCAN": 219.8, "LDA": 216.2, "PBE0": 220.0, "ωB97M-V": 220.6, "Hartree–Fock": 224.0, "MP2": 220.2, "CCSD(T)": 221.3, "ZBL": 281.1, "Kr–C": 217.0, "Molière": 292.5}, {"distance_Å": 1.1, "r²SCAN": 135.7, "LDA": 132.6, "PBE0": 135.9, "ωB97M-V": 136.6, "Hartree–Fock": 139.9, "MP2": 135.7, "CCSD(T)": 136.8, "ZBL": 184.5, "Kr–C": 136.8, "Molière": 180.9}, {"distance_Å": 1.2, "r²SCAN": 83.84, "LDA": 81.22, "PBE0": 84.11, "ωB97M-V": 84.7, "Hartree–Fock": 87.77, "MP2": 83.6, "CCSD(T)": 84.72, "ZBL": 123.6, "Kr–C": 87.27, "Molière": 112.8}, {"distance_Å": 1.3, "r²SCAN": 51.52, "LDA": 49.24, "PBE0": 51.81, "ωB97M-V": 52.34, "Hartree–Fock": 55.27, "MP2": 51.15, "CCSD(T)": 52.24, "ZBL": 84.33, "Kr–C": 56.18, "Molière": 70.87}, {"distance_Å": 1.4, "r²SCAN": 31.03, "LDA": 29.01, "PBE0": 31.33, "ωB97M-V": 31.81, "Hartree–Fock": 34.64, "MP2": 30.63, "CCSD(T)": 31.66, "ZBL": 58.53, "Kr–C": 36.43, "Molière": 44.78}, {"distance_Å": 1.5, "r²SCAN": 17.9, "LDA": 16.1, "PBE0": 18.21, "ωB97M-V": 18.64, "Hartree–Fock": 21.37, "MP2": 17.54, "CCSD(T)": 18.47, "ZBL": 41.25, "Kr–C": 23.76, "Molière": 28.44}, {"distance_Å": 1.6, "r²SCAN": 9.468, "LDA": 7.852, "PBE0": 9.783, "ωB97M-V": 10.17, "Hartree–Fock": 12.78, "MP2": 9.191, "CCSD(T)": 10.0, "ZBL": 29.48, "Kr–C": 15.58, "Molière": 18.14}, {"distance_Å": 1.8, "r²SCAN": 0.743, "LDA": -0.578, "PBE0": 1.061, "ωB97M-V": 1.357, "Hartree–Fock": 3.667, "MP2": 0.712, "CCSD(T)": 1.22, "ZBL": 15.61, "Kr–C": 6.776, "Molière": 7.464}, {"distance_Å": 2.0, "r²SCAN": -2.448, "LDA": -3.55, "PBE0": -2.148, "ωB97M-V": -1.944, "Hartree–Fock": -0.008, "MP2": -2.223, "CCSD(T)": -2.026, "ZBL": 8.59, "Kr–C": 2.986, "Molière": 3.11}, {"distance_Å": 2.2, "r²SCAN": -3.288, "LDA": -4.22, "PBE0": -3.02, "ωB97M-V": -2.897, "Hartree–Fock": -1.386, "MP2": -2.95, "CCSD(T)": -2.928, "ZBL": 4.87, "Kr–C": 1.329, "Molière": 1.309}], "closest_approach": {"about": "The turning point of a head-on collision with that energy in the centre-of-mass frame, by interpolating each method's energies.", "values": [{"energy_eV": 1, "distance_Å": {"r²SCAN": 1.79, "LDA": 1.743, "PBE0": 1.802, "ωB97M-V": 1.815, "Hartree–Fock": 1.923, "MP2": 1.788, "CCSD(T)": 1.809, "ZBL": 2.797, "Kr–C": 2.271, "Molière": 2.263}, "formulas'_errors_in_%_of_r²SCAN's_distance": {"ZBL": 56.3, "Kr–C": 26.9, "Molière": 26.4}, "of_the_methods_but_Hartree–Fock": {"spread_in_%_of_r²SCAN's_distance": 4.0, "against_ZBL": "all stop the atoms closer together"}}, {"energy_eV": 3, "distance_Å": {"r²SCAN": 1.726, "LDA": 1.69, "PBE0": 1.735, "ωB97M-V": 1.744, "Hartree–Fock": 1.825, "MP2": 1.722, "CCSD(T)": 1.74, "ZBL": 2.377, "Kr–C": 1.999, "Molière": 2.008}, "formulas'_errors_in_%_of_r²SCAN's_distance": {"ZBL": 37.7, "Kr–C": 15.8, "Molière": 16.4}, "of_the_methods_but_Hartree–Fock": {"spread_in_%_of_r²SCAN's_distance": 3.1, "against_ZBL": "all stop the atoms closer together"}}, {"energy_eV": 10, "distance_Å": {"r²SCAN": 1.592, "LDA": 1.569, "PBE0": 1.597, "ωB97M-V": 1.603, "Hartree–Fock": 1.644, "MP2": 1.588, "CCSD(T)": 1.6, "ZBL": 1.948, "Kr–C": 1.706, "Molière": 1.734}, "formulas'_errors_in_%_of_r²SCAN's_distance": {"ZBL": 22.4, "Kr–C": 7.2, "Molière": 8.9}, "of_the_methods_but_Hartree–Fock": {"spread_in_%_of_r²SCAN's_distance": 2.1, "against_ZBL": "all stop the atoms closer together"}}, {"energy_eV": 30, "distance_Å": {"r²SCAN": 1.406, "LDA": 1.394, "PBE0": 1.408, "ωB97M-V": 1.411, "Hartree–Fock": 1.43, "MP2": 1.404, "CCSD(T)": 1.41, "ZBL": 1.595, "Kr–C": 1.445, "Molière": 1.488}, "formulas'_errors_in_%_of_r²SCAN's_distance": {"ZBL": 13.4, "Kr–C": 2.8, "Molière": 5.8}, "of_the_methods_but_Hartree–Fock": {"spread_in_%_of_r²SCAN's_distance": 1.2, "against_ZBL": "all stop the atoms closer together"}}, {"energy_eV": 100, "distance_Å": {"r²SCAN": 1.163, "LDA": 1.158, "PBE0": 1.164, "ωB97M-V": 1.165, "Hartree–Fock": 1.172, "MP2": 1.163, "CCSD(T)": 1.165, "ZBL": 1.255, "Kr–C": 1.169, "Molière": 1.226}, "formulas'_errors_in_%_of_r²SCAN's_distance": {"ZBL": 7.9, "Kr–C": 0.5, "Molière": 5.4}, "of_the_methods_but_Hartree–Fock": {"spread_in_%_of_r²SCAN's_distance": 0.7, "against_ZBL": "all stop the atoms closer together"}}, {"energy_eV": 300, "distance_Å": {"r²SCAN": 0.935, "LDA": 0.932, "PBE0": 0.935, "ωB97M-V": 0.936, "Hartree–Fock": 0.938, "MP2": 0.936, "CCSD(T)": 0.936, "ZBL": 0.985, "Kr–C": 0.932, "Molière": 0.995}, "formulas'_errors_in_%_of_r²SCAN's_distance": {"ZBL": 5.3, "Kr–C": -0.4, "Molière": 6.4}, "of_the_methods_but_Hartree–Fock": {"spread_in_%_of_r²SCAN's_distance": 0.4, "against_ZBL": "all stop the atoms closer together"}}, {"energy_eV": 1000, "distance_Å": {"r²SCAN": 0.693, "LDA": 0.692, "PBE0": 0.693, "ωB97M-V": 0.693, "Hartree–Fock": 0.694, "MP2": 0.693, "CCSD(T)": 0.693, "ZBL": 0.729, "Kr–C": 0.694, "Molière": 0.754}, "formulas'_errors_in_%_of_r²SCAN's_distance": {"ZBL": 5.1, "Kr–C": 0.1, "Molière": 8.8}, "of_the_methods_but_Hartree–Fock": {"spread_in_%_of_r²SCAN's_distance": 0.2, "against_ZBL": "all stop the atoms closer together"}}, {"energy_eV": 3000, "distance_Å": {"r²SCAN": 0.511, "LDA": 0.51, "PBE0": 0.51, "ωB97M-V": 0.511, "Hartree–Fock": 0.511, "MP2": 0.51, "CCSD(T)": 0.51, "ZBL": 0.53, "Kr–C": 0.507, "Molière": 0.551}, "formulas'_errors_in_%_of_r²SCAN's_distance": {"ZBL": 3.7, "Kr–C": -0.6, "Molière": 7.9}, "of_the_methods_but_Hartree–Fock": {"spread_in_%_of_r²SCAN's_distance": 0.1, "against_ZBL": "all stop the atoms closer together"}}]}, "momentum_transfer_cross_section": {"about": "The classical scattering integral of 1 − cos θ over the impact area, at that energy in the centre-of-mass frame, by our own quadrature. A calculated curve counts only where it's positive, so the pair's attraction is left out. The nuclear stopping is the energy that the moving atom loses to one at rest, integrated over the impact area, and so is that area times half its loss in a head-on collision. It's for the elements' mean masses, and leaves out electronic stopping.", "values": [{"energy_eV": 100, "area_Å²": {"r²SCAN": 4.83, "LDA": 4.78, "PBE0": 4.84, "ωB97M-V": 4.85, "Hartree–Fock": 4.91, "MP2": 4.83, "CCSD(T)": 4.85, "ZBL": 5.7, "Kr–C": 4.88, "Molière": 5.29}, "formulas'_errors_in_%_of_r²SCAN's_area": {"ZBL": 17.9, "Kr–C": 0.9, "Molière": 9.5}, "nuclear_stopping": {"Br on Pt": {"energy_in_the_laboratory_eV": 141, "eV_Å²": {"r²SCAN": 281.0, "ZBL": 331.0}}, "Pt on Br": {"energy_in_the_laboratory_eV": 344, "eV_Å²": {"r²SCAN": 686.0, "ZBL": 809.0}}}}, {"energy_eV": 300, "area_Å²": {"r²SCAN": 3.21, "LDA": 3.19, "PBE0": 3.21, "ωB97M-V": 3.22, "Hartree–Fock": 3.23, "MP2": 3.22, "CCSD(T)": 3.22, "ZBL": 3.58, "Kr–C": 3.18, "Molière": 3.57}, "formulas'_errors_in_%_of_r²SCAN's_area": {"ZBL": 11.4, "Kr–C": -1.0, "Molière": 11.3}, "nuclear_stopping": {"Br on Pt": {"energy_in_the_laboratory_eV": 423, "eV_Å²": {"r²SCAN": 560.0, "ZBL": 624.0}}, "Pt on Br": {"energy_in_the_laboratory_eV": 1032, "eV_Å²": {"r²SCAN": 1370.0, "ZBL": 1520.0}}}}, {"energy_eV": 1000, "area_Å²": {"r²SCAN": 1.84, "LDA": 1.84, "PBE0": 1.84, "ωB97M-V": 1.84, "Hartree–Fock": 1.85, "MP2": 1.84, "CCSD(T)": 1.85, "ZBL": 2.02, "Kr–C": 1.83, "Molière": 2.14}, "formulas'_errors_in_%_of_r²SCAN's_area": {"ZBL": 9.6, "Kr–C": -0.7, "Molière": 16.0}, "nuclear_stopping": {"Br on Pt": {"energy_in_the_laboratory_eV": 1410, "eV_Å²": {"r²SCAN": 1070.0, "ZBL": 1170.0}}, "Pt on Br": {"energy_in_the_laboratory_eV": 3441, "eV_Å²": {"r²SCAN": 2620.0, "ZBL": 2870.0}}}}, {"energy_eV": 3000, "area_Å²": {"r²SCAN": 1.02, "LDA": 1.01, "PBE0": 1.02, "ωB97M-V": 1.02, "Hartree–Fock": 1.02, "MP2": 1.02, "CCSD(T)": 1.02, "ZBL": 1.11, "Kr–C": 1.01, "Molière": 1.2}, "formulas'_errors_in_%_of_r²SCAN's_area": {"ZBL": 9.0, "Kr–C": -0.3, "Molière": 18.3}, "nuclear_stopping": {"Br on Pt": {"energy_in_the_laboratory_eV": 4229, "eV_Å²": {"r²SCAN": 1770.0, "ZBL": 1930.0}}, "Pt on Br": {"energy_in_the_laboratory_eV": 10324, "eV_Å²": {"r²SCAN": 4330.0, "ZBL": 4720.0}}}}]}, "electronic_states": {"about": "In r²SCAN. The screening is the energy as a share of the bare nuclei's repulsion. The spin is the excess of electrons with one spin over those with the other, or 2S. Where S² is well over S(S + 1), the determinant mixes several spin states, and its spin needn't be the true ground state's. Other methods' spins are given where their lowest configuration's differs. A dipole is positive if the second atom's end is. The next configuration's energy is over the lowest's, and is given only where one that was run lies within 1 eV. It has to differ in its numbers of σ, π, δ or φ electrons, or of doubly filled orbitals.", "values": [{"distance_Å": 0.35, "screening": 0.083, "electrons": "40 σ, 48 π, 20 δ, 5 φ", "spin": 1, "S²": 0.75, "highest_filled_level_eV": -4.29, "dipole_D": -3.43, "next_configuration_eV": 0.34, "starts_tried": 17}, {"distance_Å": 0.4, "screening": 0.0652, "electrons": "41 σ, 48 π, 20 δ, 4 φ", "spin": 1, "S²": 0.75, "highest_filled_level_eV": -4.17, "dipole_D": -4.18, "next_configuration_eV": 0.45, "starts_tried": 14}, {"distance_Å": 0.45, "screening": 0.0518, "electrons": "41 σ, 48 π, 20 δ, 4 φ", "spin": 1, "S²": 0.76, "highest_filled_level_eV": -4.12, "dipole_D": -2.21, "starts_tried": 9}, {"distance_Å": 0.5, "screening": 0.0409, "electrons": "41 σ, 48 π, 20 δ, 4 φ", "spin": 1, "S²": 0.76, "highest_filled_level_eV": -3.69, "dipole_D": 0.07, "starts_tried": 8}, {"distance_Å": 0.6, "screening": 0.0259, "electrons": "41 σ, 48 π, 20 δ, 4 φ", "spin": 1, "S²": 0.75, "highest_filled_level_eV": -3.05, "dipole_D": 2.49, "starts_tried": 8}, {"distance_Å": 0.7, "screening": 0.0172, "electrons": "41 σ, 48 π, 20 δ, 4 φ", "spin": 1, "S²": 0.75, "highest_filled_level_eV": -2.9, "dipole_D": 2.35, "starts_tried": 6}, {"distance_Å": 0.8, "screening": 0.0118, "electrons": "41 σ, 48 π, 20 δ, 4 φ", "spin": 1, "S²": 0.75, "highest_filled_level_eV": -3.49, "dipole_D": -0.85, "starts_tried": 6}, {"distance_Å": 0.9, "screening": 0.00814, "electrons": "41 σ, 48 π, 20 δ, 4 φ", "spin": 1, "S²": 0.75, "highest_filled_level_eV": -5.65, "dipole_D": -1.13, "starts_tried": 6}, {"distance_Å": 1.0, "screening": 0.00559, "electrons": "41 σ, 48 π, 20 δ, 4 φ", "spin": 1, "S²": 0.75, "highest_filled_level_eV": -5.91, "dipole_D": -0.32, "next_configuration_eV": 0.17, "starts_tried": 6}, {"distance_Å": 1.1, "screening": 0.0038, "electrons": "42 σ, 47 π, 20 δ, 4 φ", "spin": 1, "S²": 0.75, "highest_filled_level_eV": -5.44, "dipole_D": -0.32, "starts_tried": 6}, {"distance_Å": 1.2, "screening": 0.00256, "electrons": "42 σ, 47 π, 20 δ, 4 φ", "spin": 1, "S²": 0.75, "highest_filled_level_eV": -5.23, "dipole_D": 0.26, "starts_tried": 6}, {"distance_Å": 1.3, "screening": 0.0017, "electrons": "42 σ, 47 π, 20 δ, 4 φ", "spin": 1, "S²": 0.76, "highest_filled_level_eV": -5.1, "dipole_D": 0.61, "starts_tried": 9}, {"distance_Å": 1.4, "screening": 0.00111, "electrons": "42 σ, 47 π, 20 δ, 4 φ", "spin": 1, "S²": 0.76, "highest_filled_level_eV": -5.06, "dipole_D": 0.79, "starts_tried": 11}, {"distance_Å": 1.5, "screening": 0.000683, "electrons": "42 σ, 47 π, 20 δ, 4 φ", "spin": 1, "S²": 0.76, "highest_filled_level_eV": -5.08, "dipole_D": 0.86, "starts_tried": 12}, {"distance_Å": 1.6, "screening": 0.000385, "electrons": "42 σ, 47 π, 20 δ, 4 φ", "spin": 1, "S²": 0.76, "highest_filled_level_eV": -5.16, "dipole_D": 0.88, "starts_tried": 12}, {"distance_Å": 1.8, "screening": 3.4e-05, "electrons": "42 σ, 47 π, 20 δ, 4 φ", "spin": 1, "S²": 0.76, "highest_filled_level_eV": -5.41, "dipole_D": 0.96, "starts_tried": 14}, {"distance_Å": 2.0, "screening": -0.000125, "electrons": "42 σ, 47 π, 20 δ, 4 φ", "spin": 1, "S²": 0.76, "highest_filled_level_eV": -5.68, "dipole_D": 1.23, "next_configuration_eV": 0.61, "starts_tried": 14}, {"distance_Å": 2.2, "screening": -0.000184, "electrons": "42 σ, 47 π, 20 δ, 4 φ", "spin": 1, "S²": 0.78, "highest_filled_level_eV": -5.94, "dipole_D": 1.72, "next_configuration_eV": 0.25, "starts_tried": 18}]}, "convergence_with_the_basis": [{"distance_Å": 0.5, "r²SCAN_eV": {"double_zeta": 3246.9, "triple_zeta": 3219.4, "quadruple_zeta": 3215.4}, "triple_over_quadruple_in_%": 0.1}, {"distance_Å": 0.9, "r²SCAN_eV": {"double_zeta": 359.2, "triple_zeta": 355.6, "quadruple_zeta": 353.6}, "triple_over_quadruple_in_%": 0.6}, {"distance_Å": 1.4, "r²SCAN_eV": {"double_zeta": 31.6, "triple_zeta": 31.03, "quadruple_zeta": 30.86}, "triple_over_quadruple_in_%": 0.6}, {"distance_Å": 1.6, "r²SCAN_eV": {"double_zeta": 9.679, "triple_zeta": 9.468, "quadruple_zeta": 9.396}, "triple_over_quadruple_in_%": 0.8}], "against_VASP": {"about": "How close VASP's PAW files can come. These are other runs than those above: r²SCAN without spin and with Fermi smearing of 0.3 eV, for the pair and its atoms, so that both codes treat spin and occupations alike. The values are free energies. VASP had its PBE-made files, a cubic box of 11 Å and the stated cutoff. Its error is against PySCF with all electrons, and includes those of its frozen cores, its overlapping spheres, its cutoff and its box, and that of PySCF's basis. The box's reached 3.5% in tests with Cs, at 3 eV. VASP's error is given as a percentage only where the all-electron repulsion is over 3 eV. A null is a run that didn't converge or finish, as VASP's may not where its spheres overlap far.", "values": [{"distance_Å": 1.1, "all_electrons_eV": 135.8, "VASP_eV": {"Br and Pt at 400 eV": 99.46, "Br and Pt_pv at 400 eV": 114.6, "Br_GW and Pt_sv_GW at 900 eV": 113.4}, "error_in_%": {"Br and Pt at 400 eV": -26.8, "Br and Pt_pv at 400 eV": -15.6, "Br_GW and Pt_sv_GW at 900 eV": -16.5}}, {"distance_Å": 1.2, "all_electrons_eV": 84.02, "VASP_eV": {"Br and Pt at 400 eV": 69.08, "Br and Pt_pv at 400 eV": 75.41, "Br_GW and Pt_sv_GW at 900 eV": 73.9}, "error_in_%": {"Br and Pt at 400 eV": -17.8, "Br and Pt_pv at 400 eV": -10.3, "Br_GW and Pt_sv_GW at 900 eV": -12.0}}, {"distance_Å": 1.3, "all_electrons_eV": 51.7, "VASP_eV": {"Br and Pt at 400 eV": 46.47, "Br and Pt_pv at 400 eV": 48.41, "Br_GW and Pt_sv_GW at 900 eV": 47.45}, "error_in_%": {"Br and Pt at 400 eV": -10.1, "Br and Pt_pv at 400 eV": -6.4, "Br_GW and Pt_sv_GW at 900 eV": -8.2}}, {"distance_Å": 1.4, "all_electrons_eV": 31.21, "VASP_eV": {"Br and Pt at 400 eV": 29.72, "Br and Pt_pv at 400 eV": 30.0, "Br_GW and Pt_sv_GW at 900 eV": 29.59}, "error_in_%": {"Br and Pt at 400 eV": -4.8, "Br and Pt_pv at 400 eV": -3.9, "Br_GW and Pt_sv_GW at 900 eV": -5.2}}, {"distance_Å": 1.5, "all_electrons_eV": 18.08, "VASP_eV": {"Br and Pt at 400 eV": 17.75, "Br and Pt_pv at 400 eV": 17.64, "Br_GW and Pt_sv_GW at 900 eV": 17.52}, "error_in_%": {"Br and Pt at 400 eV": -1.9, "Br and Pt_pv at 400 eV": -2.4, "Br_GW and Pt_sv_GW at 900 eV": -3.1}}, {"distance_Å": 1.6, "all_electrons_eV": 9.651, "VASP_eV": {"Br and Pt at 400 eV": 9.598, "Br and Pt_pv at 400 eV": 9.501, "Br_GW and Pt_sv_GW at 900 eV": 9.473}, "error_in_%": {"Br and Pt at 400 eV": -0.5, "Br and Pt_pv at 400 eV": -1.6, "Br_GW and Pt_sv_GW at 900 eV": -1.8}}, {"distance_Å": 1.8, "all_electrons_eV": 0.918, "VASP_eV": {"Br and Pt at 400 eV": 0.945, "Br and Pt_pv at 400 eV": 0.911, "Br_GW and Pt_sv_GW at 900 eV": 0.901}}, {"distance_Å": 2.0, "all_electrons_eV": -2.313, "VASP_eV": {"Br and Pt at 400 eV": -2.279, "Br and Pt_pv at 400 eV": -2.311, "Br_GW and Pt_sv_GW at 900 eV": -2.318}}, {"distance_Å": 2.2, "all_electrons_eV": -3.209, "VASP_eV": {"Br and Pt at 400 eV": -3.18, "Br and Pt_pv at 400 eV": -3.199, "Br_GW and Pt_sv_GW at 900 eV": -3.207}}, {"distance_Å": 2.4, "all_electrons_eV": -3.139, "VASP_eV": {"Br and Pt at 400 eV": -3.112, "Br and Pt_pv at 400 eV": -3.12, "Br_GW and Pt_sv_GW at 900 eV": -3.129}}]}, "run_times": ["a free atom's levels in PySCF, in r²SCAN and then Hartree–Fock, to choose its frozen core, 2 runs (1 atoms): 5 to 10 s each on 16 vCPUs (AMD EPYC).", "all-electron runs of a free atom in PySCF: a search of its configurations in r²SCAN, and then LDA, PBE0, ωB97M-V, Hartree–Fock, MP2 and CCSD(T), 2 runs (1 atoms): 47 to 421 s each on 16 vCPUs (AMD EPYC).", "all-electron runs of the pair at each distance in PySCF: a search of its configurations in r²SCAN, and then LDA, PBE0, ωB97M-V, Hartree–Fock, MP2 and CCSD(T) (2 atoms): 4,601 s on 32 vCPUs (AMD EPYC).", "a search of the pair's configurations, in all-electron Hartree–Fock in PySCF (2 atoms): 1,903 s on 32 vCPUs (AMD EPYC).", "all-electron runs of a free atom in PySCF, from each high-spin filling of its s and d orbitals: r²SCAN, LDA, PBE0, ωB97M-V, Hartree–Fock, MP2 and CCSD(T) (1 atoms): 360 s on 16 vCPUs (AMD EPYC).", "all-electron r²SCAN single points without spin in PySCF, of the pair and its atoms (2 atoms): 209 s on 16 vCPUs (AMD EPYC)."]}